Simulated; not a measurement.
{"series": "Wet etching by water, with 3 further water molecules: MH with three M′H₃ groups, one of which leaves", "what_changes": "the elements M and M′", "about": "These values are gathered from the members' own records, and the series may have further members that aren't given here. A pair of members is compared in the methods that have both. The methods disagree on it if two put it in opposite orders, each by more than any stated margin, and it's otherwise too close to tell if one is within that margin. Signs are counted likewise. A percentage is null where the mean size is within the margin. Agreement between methods doesn't show that they're right.", "quantities": [{"quantity": "the free-energy barrier at 25 °C, in kJ/mol, as the largest rise from the separate reactants, their complex or an intermediate", "methods_and_checks": ["Each cluster is a free molecule, whose name gives the bond that breaks after a dash, or as atoms 1 and 2 of its SMILES, and one step's rate isn't a film's etch rate. The functionals' values are def2-TZVPD single points by PySCF 2.15.1, in SMD water unless another continuum is named, on B3LYP-D4's structures, which a learned potential proposed, and with B3LYP-D4's vibrations. Any CCSD(T) is Psi4 1.11's DLPNO, with MP2's correction to the basis limit and ωB97M-V's solvation. The separate reactants are the cluster alone, and the etchant with its waters, each at 1 mol/L but for water, which is pure. Every method's barrier is along the path whose top is the lowest found by ωB97M-V, though it may start from a minimum beside that path, and every method's highest free energy is on that same path, which needn't be the lowest by the other methods. These calculations missed their check against measurements. ωB97M-V's barriers are 13 kJ/mol (17%) off on average for molecules in water, and order 49 of 53 clearly different pairs rightly, but its differences are about as far off as the measured ones are large. Against films' etch rates it's 27 kJ/mol (30%) off for Si, Ge and their compounds, and 44 (54%) too low for metals' oxides. It orders only 24 of 35 clear pairs of films rightly, and wrongly makes nitride faster than silica in dilute HF, and Ge slower than Si in H₂O₂."], "members": [{"member": "SiH(SiH₃)₂–SiH₃", "note": "Direct.", "ωB97M-V": 141.2, "PBE0-D3(BJ)": 137.1, "r²SCAN-D4": 138.1, "LC-ωPBE-D3(BJ)": 153.4, "CCSD(T)": 157.1, "ωB97M-V in C-PCM": 154.7}, {"member": "SiH(GeH₃)₂–GeH₃", "note": "Associative.", "ωB97M-V": 119.6, "PBE0-D3(BJ)": 120.0, "r²SCAN-D4": 115.6, "LC-ωPBE-D3(BJ)": 133.0, "ωB97M-V in C-PCM": 132.9}, {"member": "GeH(SiH₃)₂–SiH₃", "note": "Direct.", "ωB97M-V": 200.9, "PBE0-D3(BJ)": 192.9, "r²SCAN-D4": 190.4, "LC-ωPBE-D3(BJ)": 205.8, "ωB97M-V in C-PCM": 215.4}, {"member": "GeH(GeH₃)₂–GeH₃", "note": "Direct. Its record lists a doubt.", "ωB97M-V": 176.7, "PBE0-D3(BJ)": 179.8, "r²SCAN-D4": 175.7, "LC-ωPBE-D3(BJ)": 190.7, "ωB97M-V in C-PCM": 208.5}], "agreement": {"margin": 4.0, "all methods": {"on_each_member's_sign": {"agree": 4, "disagree": 0}, "on_each_pair's_order": {"agree": 6, "disagree": 0}}, "PBE0-D3(BJ) against ωB97M-V": {"on_each_member's_sign": {"agree": 4, "disagree": 0}, "on_each_pair's_order": {"agree": 6, "disagree": 0}, "mean_difference": -2.15, "mean_absolute_difference_as_percent_of_the_mean_size": 2.4, "mean_absolute_difference_in_changes_between_members_as_percent_of_their_mean_size": 13.5}, "r²SCAN-D4 against ωB97M-V": {"on_each_member's_sign": {"agree": 4, "disagree": 0}, "on_each_pair's_order": {"agree": 6, "disagree": 0}, "mean_difference": -4.65, "mean_absolute_difference_as_percent_of_the_mean_size": 2.9, "mean_absolute_difference_in_changes_between_members_as_percent_of_their_mean_size": 10.5}, "LC-ωPBE-D3(BJ) against ωB97M-V": {"on_each_member's_sign": {"agree": 4, "disagree": 0}, "on_each_pair's_order": {"agree": 6, "disagree": 0}, "mean_difference": 11.1, "mean_absolute_difference_as_percent_of_the_mean_size": 7.0, "mean_absolute_difference_in_changes_between_members_as_percent_of_their_mean_size": 10.2}, "ωB97M-V in C-PCM against ωB97M-V": {"on_each_member's_sign": {"agree": 4, "disagree": 0}, "on_each_pair's_order": {"agree": 6, "disagree": 0}, "mean_difference": 18.3, "mean_absolute_difference_as_percent_of_the_mean_size": 11.5, "mean_absolute_difference_in_changes_between_members_as_percent_of_their_mean_size": 20.2}}}, {"quantity": "the path's highest free energy above the separate reactants at 25 °C, in kJ/mol", "methods_and_checks": ["Each cluster is a free molecule, whose name gives the bond that breaks after a dash, or as atoms 1 and 2 of its SMILES, and one step's rate isn't a film's etch rate. The functionals' values are def2-TZVPD single points by PySCF 2.15.1, in SMD water unless another continuum is named, on B3LYP-D4's structures, which a learned potential proposed, and with B3LYP-D4's vibrations. Any CCSD(T) is Psi4 1.11's DLPNO, with MP2's correction to the basis limit and ωB97M-V's solvation. The separate reactants are the cluster alone, and the etchant with its waters, each at 1 mol/L but for water, which is pure. Every method's barrier is along the path whose top is the lowest found by ωB97M-V, though it may start from a minimum beside that path, and every method's highest free energy is on that same path, which needn't be the lowest by the other methods. These calculations missed their check against measurements. ωB97M-V's barriers are 13 kJ/mol (17%) off on average for molecules in water, and order 49 of 53 clearly different pairs rightly, but its differences are about as far off as the measured ones are large. Against films' etch rates it's 27 kJ/mol (30%) off for Si, Ge and their compounds, and 44 (54%) too low for metals' oxides. It orders only 24 of 35 clear pairs of films rightly, and wrongly makes nitride faster than silica in dilute HF, and Ge slower than Si in H₂O₂."], "members": [{"member": "SiH(SiH₃)₂–SiH₃", "ωB97M-V": 141.2, "PBE0-D3(BJ)": 137.1, "r²SCAN-D4": 138.1, "LC-ωPBE-D3(BJ)": 153.4, "CCSD(T)": 157.1, "ωB97M-V in C-PCM": 154.7}, {"member": "SiH(GeH₃)₂–GeH₃", "ωB97M-V": 119.6, "PBE0-D3(BJ)": 120.0, "r²SCAN-D4": 115.6, "LC-ωPBE-D3(BJ)": 133.0, "ωB97M-V in C-PCM": 132.9}, {"member": "GeH(SiH₃)₂–SiH₃", "ωB97M-V": 200.9, "PBE0-D3(BJ)": 192.9, "r²SCAN-D4": 190.4, "LC-ωPBE-D3(BJ)": 205.8, "ωB97M-V in C-PCM": 215.4}, {"member": "GeH(GeH₃)₂–GeH₃", "ωB97M-V": 176.7, "PBE0-D3(BJ)": 179.8, "r²SCAN-D4": 175.7, "LC-ωPBE-D3(BJ)": 190.7, "ωB97M-V in C-PCM": 208.5}], "agreement": {"margin": 4.0, "all methods": {"on_each_member's_sign": {"agree": 4, "disagree": 0}, "on_each_pair's_order": {"agree": 6, "disagree": 0}}, "PBE0-D3(BJ) against ωB97M-V": {"on_each_member's_sign": {"agree": 4, "disagree": 0}, "on_each_pair's_order": {"agree": 6, "disagree": 0}, "mean_difference": -2.15, "mean_absolute_difference_as_percent_of_the_mean_size": 2.4, "mean_absolute_difference_in_changes_between_members_as_percent_of_their_mean_size": 13.5}, "r²SCAN-D4 against ωB97M-V": {"on_each_member's_sign": {"agree": 4, "disagree": 0}, "on_each_pair's_order": {"agree": 6, "disagree": 0}, "mean_difference": -4.65, "mean_absolute_difference_as_percent_of_the_mean_size": 2.9, "mean_absolute_difference_in_changes_between_members_as_percent_of_their_mean_size": 10.5}, "LC-ωPBE-D3(BJ) against ωB97M-V": {"on_each_member's_sign": {"agree": 4, "disagree": 0}, "on_each_pair's_order": {"agree": 6, "disagree": 0}, "mean_difference": 11.1, "mean_absolute_difference_as_percent_of_the_mean_size": 7.0, "mean_absolute_difference_in_changes_between_members_as_percent_of_their_mean_size": 10.2}, "ωB97M-V in C-PCM against ωB97M-V": {"on_each_member's_sign": {"agree": 4, "disagree": 0}, "on_each_pair's_order": {"agree": 6, "disagree": 0}, "mean_difference": 18.3, "mean_absolute_difference_as_percent_of_the_mean_size": 11.5, "mean_absolute_difference_in_changes_between_members_as_percent_of_their_mean_size": 20.2}}}, {"quantity": "the free energy of the whole reaction with the neutral reagent, between separate molecules with no explicit water at 25 °C, in kJ/mol", "methods_and_checks": ["Each cluster is a free molecule, whose name gives the bond that breaks after a dash, or as atoms 1 and 2 of its SMILES, and one step's rate isn't a film's etch rate. The functionals' values are def2-TZVPD single points by PySCF 2.15.1, in SMD water unless another continuum is named, on B3LYP-D4's structures, which a learned potential proposed, and with B3LYP-D4's vibrations. Any CCSD(T) is Psi4 1.11's DLPNO, with MP2's correction to the basis limit and ωB97M-V's solvation. The separate reactants are the cluster alone, and the etchant with its waters, each at 1 mol/L but for water, which is pure.", "Against eight measured equilibria, ωB97M-V's net reactions are 28 kJ/mol (109%) too favourable for the four in which HF replaces a borate's OH, and 6 (47%) off on average for the rest."], "members": [{"member": "SiH(SiH₃)₂–SiH₃", "ωB97M-V": -60.4, "PBE0-D3(BJ)": -39.5, "r²SCAN-D4": -52.9, "LC-ωPBE-D3(BJ)": -45.9, "CCSD(T)": -53.1, "ωB97M-V in C-PCM": -64.4}, {"member": "SiH(GeH₃)₂–GeH₃", "ωB97M-V": -49.6, "PBE0-D3(BJ)": -32.9, "r²SCAN-D4": -45.8, "LC-ωPBE-D3(BJ)": -39.9, "CCSD(T)": -44.1, "ωB97M-V in C-PCM": -53.7}, {"member": "GeH(SiH₃)₂–SiH₃", "ωB97M-V": 6.5, "PBE0-D3(BJ)": 21.6, "r²SCAN-D4": 10.5, "LC-ωPBE-D3(BJ)": 16.8, "CCSD(T)": 15.1, "ωB97M-V in C-PCM": 6.5}, {"member": "GeH(GeH₃)₂–GeH₃", "ωB97M-V": 14.8, "PBE0-D3(BJ)": 26.7, "r²SCAN-D4": 15.5, "LC-ωPBE-D3(BJ)": 20.4, "CCSD(T)": 21.9, "ωB97M-V in C-PCM": 16.1}], "agreement": {"margin": 4.0, "all methods": {"on_each_member's_sign": {"agree": 4, "disagree": 0}, "on_each_pair's_order": {"agree": 5, "disagree": 0, "too_close_to_tell": 1}}, "PBE0-D3(BJ) against ωB97M-V": {"on_each_member's_sign": {"agree": 4, "disagree": 0}, "on_each_pair's_order": {"agree": 6, "disagree": 0}, "mean_difference": 16.1, "mean_absolute_difference_as_percent_of_the_mean_size": 49.2, "mean_absolute_difference_in_changes_between_members_as_percent_of_their_mean_size": 10.2}, "r²SCAN-D4 against ωB97M-V": {"on_each_member's_sign": {"agree": 4, "disagree": 0}, "on_each_pair's_order": {"agree": 6, "disagree": 0}, "mean_difference": 4.0, "mean_absolute_difference_as_percent_of_the_mean_size": 12.2, "mean_absolute_difference_in_changes_between_members_as_percent_of_their_mean_size": 7.3}, "LC-ωPBE-D3(BJ) against ωB97M-V": {"on_each_member's_sign": {"agree": 4, "disagree": 0}, "on_each_pair's_order": {"agree": 5, "disagree": 0, "too_close_to_tell": 1}, "mean_difference": 10.0, "mean_absolute_difference_as_percent_of_the_mean_size": 30.5, "mean_absolute_difference_in_changes_between_members_as_percent_of_their_mean_size": 9.7}, "CCSD(T) against ωB97M-V": {"on_each_member's_sign": {"agree": 4, "disagree": 0}, "on_each_pair's_order": {"agree": 6, "disagree": 0}, "mean_difference": 7.12, "mean_absolute_difference_as_percent_of_the_mean_size": 21.7, "mean_absolute_difference_in_changes_between_members_as_percent_of_their_mean_size": 3.4}, "ωB97M-V in C-PCM against ωB97M-V": {"on_each_member's_sign": {"agree": 4, "disagree": 0}, "on_each_pair's_order": {"agree": 6, "disagree": 0}, "mean_difference": -1.7, "mean_absolute_difference_as_percent_of_the_mean_size": 7.2, "mean_absolute_difference_in_changes_between_members_as_percent_of_their_mean_size": 7.2}}}]}